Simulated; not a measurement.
{"formula": "LiSi2N3", "space_group": "Cmc2_1", "property": "piezoelectric response", "method": {"name": "r²SCAN, from the Berry phases and stresses of strained cells, the Born charges and the vibrations at Γ, at 0 K", "program": "dft", "known_error": "In our tests of r²SCAN on three crystals like wurtzite, d₃₃ was 2 to 20% from the measured one, and a soft crystal's coefficients, or those whose electrons' and atoms' parts largely cancel, can be much further off."}, "notes": ["The coefficients are the independent ones of one domain, in Voigt's notation, with x along a and y in the plane of a and b. e is for a held strain, and d for a free crystal. Both change sign in the inverted crystal.", "The remaining notes are on the crystal's structure and ground state.", "The gap in r²SCAN is typically 20 to 30% too narrow, by our tests."], "values": {"largest_longitudinal_e_C_per_m2": 0.83, "largest_longitudinal_d_pC_per_N": 2.5, "largest_shear_d_pC_per_N": 3.7, "size_of_hydrostatic_d_pC_per_N": 0.1, "largest_longitudinal_g_mV_m_per_N": 28.7, "largest_thickness_coupling_k2_percent": 2.0, "largest_shear_thickness_coupling_k2_percent": 2.3, "largest_clamped_film_e31f_C_per_m2": 0.63, "largest_harvesting_figure_GPa": 4.6, "e_C_per_m2": {"e15": 0.25, "e24": 0.07, "e31": 0.48, "e32": 0.2, "e33": -0.83}, "d_pC_per_N": {"d15": 2.3, "d24": 0.5, "d31": 1.6, "d32": 0.7, "d33": -2.5}, "elastic_constants_GPa": {"C11": 365, "C12": 81.5, "C13": 70.6, "C22": 326, "C23": 66.9, "C33": 398, "C44": 146, "C55": 113, "C66": 116}}, "structure": {"cell": {"a": 9.206, "b": 5.286, "c": 4.778}, "sites": [["Li", "4a", 0, 0.159, 0], ["Si", "8b", 0.1658, 0.3366, 0.4875], ["N", "4a", 0, 0.2255, 0.5666], ["N", "8b", 0.1981, 0.3606, 0.126]], "relaxed_in": "r²SCAN", "starting_structure": "a calculated one from the Materials Project"}, "ground_state": {"method": "r²SCAN", "program": "dft", "energy_above_hull_meV_per_atom": 0, "magnetic_order": "none"}, "notes_on_the_results": {"notes": ["The longitudinal e is largest in size along c, at −0.83 C/m². Of that, +0.52 comes from the electrons with the atoms held, and −1.35 from the atoms' shifts, to which the vibration at 813 cm⁻¹ (69% N and 31% Si, by kinetic energy) gives −1.00.", "A plate's most nearly longitudinal thickness vibration has a coupling k² of up to 2.0%, with the plate's normal along c. Along it, the static permittivity with the cell held is 9.5, and the stiffness against stretching is 398 GPa. A shear thickness vibration's k² is up to 2.3%, with the normal along (x, y, z) = (0.57, 0.00, 0.82). Its motion is along (x, y, z) = (0.88, 0.00, −0.47), with an e of 0.53 C/m² in size and a stiffness at zero field of 148 GPa. The static permittivity along that normal is 9.0.", "In a film that its substrate holds in the plane, the transverse coefficient e₃₁,f, which is the charge on its faces for a stretch in the plane, is up to 0.63 C/m² in size, with the film's normal along c. With that normal, e₃₁,f is +0.63 C/m² for a stretch along (x, y, z) = (1.00, 0.00, 0.00), against +0.34 for one across that. Of the +0.63, −0.28 comes from the electrons with the atoms held, and +0.91 from the atoms' shifts, to which the vibration at 813 cm⁻¹ (69% N and 31% Si, by kinetic energy) gives +0.54. The harvesting figure e₃₁,f²/ε is up to 4.6 GPa, with the normal along c, where the film's relative permittivity is 9.7.", "In size, the largest longitudinal d is 2.5 pC/N, along c. The largest voltage coefficient g of a plate with electrodes on its faces, which is d over the free crystal's permittivity, both along its normal, is 28.7 mV m/N, along c. The largest shear coefficient of any cut is 3.7 pC/N in size, with the field along (x, y, z) = (0.52, 0.00, 0.85), and the shear in a plane that contains the field. The hydrostatic coefficient, which is the polarisation that an equal pressure on all sides gives, is 0.1 pC/N in size. For a field along the polar axis, in whichever sense gives the larger result, the least of the three principal strain coefficients is −1.6 pC/N."]}, "run_times": {"this_property": ["r²SCAN DFPT Γ-point phonons, permittivity and Born charges with their ground state (12 atoms, 96 k-points, further k-points of its own for the field's response): 46 s on 4 vCPUs (Intel Xeon 6975P-C).", "r²SCAN single point with Berry-phase polarisation, 7 runs (12 atoms, 150 k-points): 11 to 13 s each on 4 vCPUs (AMD EPYC), summing to 85 s.", "Together these used 8.7 vCPU-minutes."]}}